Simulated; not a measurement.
{"formula": "CdCO3", "space_group": "R-3c", "property": "the elastic constants, and the bulk, shear and Young's moduli", "method": {"name": "small strains, starting from the crystal as relaxed in revPBE+D3", "program": "our DFT code", "run_in": "revPBE+D3", "as_run": ["Our DFT code strained the relaxed crystal, in revPBE+D3."], "by_quantity": ["bulk modulus: revPBE+D3, Hill's mean"], "in_general": "The cell is strained slightly along each independent direction, its atoms are relaxed, and the elastic constants are read from the stresses, in the ground state's own method and magnetic order. The moduli are Hill's means for a dense polycrystal at 0 K. They say how a perfect crystal gives at first, and nothing of when it yields or breaks. Our DFT code, VASP or ABINIT gives the forces and stresses, and our own scripts fit the constants to them. Outside our DFT code they also relax the atoms, and they correct VASP's stress for its cutoff."}, "notes": ["Our DFT code strained the relaxed crystal, in revPBE+D3."], "structure": {"cell": {"a": 5.013, "c": 16.309}, "sites": [["Cd", "6b", 0, 0, 0], ["C", "6a", 0, 0, 0.25], ["O", "18e", 0.2586, 0, 0.25]], "relaxed_in": "revPBE+D3", "starting_structure": "a measured one from the Crystallography Open Database"}, "values": {"bulk_modulus_in_GPa": 96, "shear_modulus_in_GPa": 34, "Young's_modulus_in_GPa": 90}, "notes_on_the_results": {"notes": ["Elastic constants in GPa (atoms relaxed under strains of about 1%, x along a and y in the plane of a and b): C₁₁ = 180, C₁₂ = 94.0, C₁₃ = 72.7, C₃₃ = 93.0, C₄₄ = 33.8, C₁₄ = 13.2.", "A polycrystal, by Hill's mean: bulk modulus 95.8 GPa, shear modulus 33.6 GPa, Young's modulus 90.1 GPa, Poisson's ratio 0.34."]}, "run_times": {"this_calculation": ["Our DFT code, revPBE+D3 relaxation in a fixed cell for the elastic constants, 4 runs (10 atoms, 196 k-points): from 18 s (5 steps) to 30 s (6 steps) on 4 vCPUs (AMD EPYC), summing to 95 s."]}}